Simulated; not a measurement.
{"formula": "Y3Mn2Ga9", "space_group": "Immm", "property": "magnetic moments under pressure", "method": {"name": "r²SCAN, from cells of slightly less and more volume with the shape and atoms relaxed, at 0 K", "program": "dft", "known_error": "In our tests of r²SCAN on three strongly magnetic metals, the net moment's fall with pressure was within 12% of the measured one in two of them, but three times too small in YFe₂, and in 29 crystals whose d ln m/d ln V was 1 or more, another meta-GGA found no magnetic order in half, and typically differed by a factor of two in the rest."}, "notes": ["The remaining notes are on the crystal's structure and ground state.", "r²SCAN can give a metal moments that are too large, or that the real one lacks, and can choose the wrong order."], "structure": {"cell": {"a": 4.189, "b": 9.411, "c": 12.812}, "sites": [["Y", "2a", 0, 0, 0], ["Y", "4i", 0, 0, 0.2985], ["Mn", "4h", 0, 0.1812, 0.5], ["Ga", "2d", 0.5, 0, 0.5], ["Ga", "8l", 0, 0.2835, 0.1354], ["Ga", "8l", 0, 0.3639, 0.3456]], "relaxed_in": "r²SCAN", "starting_structure": "a calculated one from the Alexandria database"}, "values": {"log_moment_slope_with_log_volume": 0.78, "hydrostatic_bulk_modulus_GPa": 83.6}, "ground_state": {"method": "r²SCAN", "program": "dft", "energy_above_hull_meV_per_atom": 23, "magnetic_order": "antiferromagnetic"}, "notes_on_the_results": {"notes": ["With 2% less and more volume (steps of 0.02 in ln V), and the shape and atoms relaxed, in the same magnetic order, the pressure changes by +1.75 and −1.59 GPa, which is a bulk modulus of 83.6 GPa. Each 1% of volume changes a by 0.25%, b by 0.36% and c by 0.40%.", "The integral of the spin density's size, which is 0.62 μB per atom, changes by −1.58% when squeezed and by +1.53% when stretched, so d ln m/d ln V is 0.78."]}, "run_times": {"this_property": ["r²SCAN relaxation in a fixed cell, 8 runs (28 atoms, 192 k-points, spin-polarised): from 52 s (3 steps) to 3.9 min (4 steps) on 16 vCPUs, summing to 20 min."]}}